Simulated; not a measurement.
{"formula": "ScAl3C3", "space_group": "P6_3/mmc", "property": "dielectric response", "method": {"name": "r²SCAN perturbation theory, at 0 K", "program": "dft", "known_error": "In our tests against measurements, in r²SCAN, electronic permittivities over 5, in transition metals' compounds, were typically 16% too high (12 crystals), and static ones over 40 were from 6 to 130% too high, the largest worst (8, mostly measured at room temperature)."}, "notes": ["The indices and the reflectance, at normal incidence, hold well below the gap and above the vibrations, and the polarisability is by Clausius and Mossotti's relation. A single permittivity is a mean over directions, and the single index and the reflectance follow from the mean electronic permittivity. The principal indices are listed lowest first, and the birefringence is their spread.", "Tensors have x along a and y in the plane of a and b, and a Born tensor is that of the atom at its site's listed position, with a row for each direction of the field. An element's sites are numbered in the structure's order.", "The listed frequencies are harmonic, at Γ and transverse, with each degenerate set given once. Stability away from Γ wasn't calculated.", "The remaining notes are on the crystal's structure and ground state.", "In an intermetallic compound, boride, carbide or silicide of a transition metal, the gap in r²SCAN can be too wide as well as too narrow."], "caution": "Some of these results are doubtful; see the notes after them.", "structure": {"cell": {"a": 3.346, "c": 16.722}, "sites": [["Sc", "2a", 0, 0, 0], ["Al", "2c", "1/3", "2/3", 0.25], ["Al", "4f", "1/3", "2/3", 0.6295], ["C", "2d", "1/3", "2/3", 0.75], ["C", "4f", "1/3", "2/3", 0.0869]], "relaxed_in": "r²SCAN", "starting_structure": "a calculated one from the Materials Project"}, "values": {"static_permittivity": 133, "electronic_permittivity": 9.9, "ionic_permittivity": 123, "refractive_index": 3.15, "principal_refractive_indices": [3.095, 3.095, 3.25], "birefringence": 0.155, "reflectance_below_the_gap": 0.268, "electronic_polarisability_Å3_per_formula_unit": 14.5, "static_permittivity_tensor": [[21.9, 0, 0], [0, 21.9, 0], [0, 0, 355]], "electronic_permittivity_tensor": [[9.58, 0, 0], [0, 9.58, 0], [0, 0, 10.6]], "born_charges_e": [{"site": "Sc", "mean": 3.67, "tensor": [[3.99, 0, 0], [0, 3.99, 0], [0, 0, 3.02]]}, {"site": "Al1", "mean": 2.87, "tensor": [[2.35, 0, 0], [0, 2.35, 0], [0, 0, 3.9]]}, {"site": "Al2", "mean": 2.44, "tensor": [[2.22, 0, 0], [0, 2.22, 0], [0, 0, 2.87]]}, {"site": "C1", "mean": -3.37, "tensor": [[-2.72, 0, 0], [0, -2.72, 0], [0, 0, -4.69]]}, {"site": "C2", "mean": -4.02, "tensor": [[-4.04, 0, 0], [0, -4.04, 0], [0, 0, -3.99]]}], "infrared_active_frequencies_cm-1": [68, 192, 274, 372, 506, 558, 764, 793], "permittivity_that_each_adds": [112, 2.82, 0.96, 1.66, 1.0, 3.88, 0.32, 0.54], "other_optical_frequencies_cm-1": [119, 135, 184, 186, 236, 244, 276, 332, 382, 472, 557, 589, 589, 619, 635, 640, 793, 830], "highest_polar_longitudinal_frequency_cm-1": 856}, "ground_state": {"method": "r²SCAN", "program": "dft", "energy_above_hull_meV_per_atom": 0, "magnetic_order": "none"}, "notes_on_the_results": {"notes": ["Of the 123 that the ions add to the mean permittivity, 112 comes from the vibration at 68 cm⁻¹ (kinetic energy 66% Al and 33% C). The polar vibrations' mean frequency, weighted by what each adds and taken over inverse squares, is 71 cm⁻¹.", "The lowest optical vibration's kinetic energy is 66% Al and 33% C, and the highest one's 82% C and 18% Al.", "With so narrow a gap the electronic permittivity can be far off.", "The structure's symmetry forbids piezoelectricity.", "The remaining notes are on the crystal's structure and ground state.", "The crystal's relaxation began in space group P6_3mc with 14 atoms in the primitive cell, and ended within 0.03 Å of the higher symmetry of space group P6_3/mmc."]}, "run_times": {"this_property": ["r²SCAN DFPT Γ-point phonons, permittivity and Born charges with their ground state (14 atoms, 128 k-points, 363-point k-mesh for the density and further k-points of its own for the field's response): 42 s on 16 vCPUs (AMD EPYC).", "r²SCAN DFPT Γ-point phonons with their ground state (14 atoms, 507 k-points): 35 s on 16 vCPUs (AMD EPYC).", "Together these used 21 vCPU-minutes."]}}